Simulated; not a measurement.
{"formula": "Ca3Cu3(AsO4)4", "space_group": "P2_1/c", "property": "magnetic ordering temperature, exchange couplings and magnons", "method": {"name": "r²SCAN+U (U = 3 eV on Cu) fit to collinear orders' energies, with a classical Monte Carlo", "program": "The DFT code and UppASD 6.0.2", "known_error": "Our tests had too few crystals with such spins to give its error."}, "notes": ["These values belong to the calculated collinear order, which may well not be the real one, and another order would have others.", "The couplings are from the energies of collinear orders, with the relaxed crystal held. 12 runs were made, in cells of up to 104 atoms. The k-meshes have 9 to 16 points.", "Without a U, this fit gave KCuF₃ five times its measured temperature, so with spins on Cu its temperatures may be far too high.", "The Curie–Weiss temperature is much rougher than an ordering temperature, and can have the wrong sign where couplings compete.", "A coupling's neighbours are the number of such pairs that an atom of its first site has, on average.", "With the same couplings, quantum spins S would have mean-field and Curie–Weiss temperatures (S + 1)/S times as large as these classical ones.", "With a U the couplings and magnons may still be too strong. Classical spins order too low, which can hide that in the temperature.", "An element's sites are numbered as they come in the structure.", "The remaining notes are on the crystal's structure and ground state.", "In our tests on ten oxides and oxychlorides of divalent Cu, the gap in r²SCAN with a U missed measured ones by 0.4 eV on average, and was from 1.0 too narrow to 0.4 too wide.", "r²SCAN+U can choose the wrong magnetic order, or give one to a crystal that really has none."], "caution": "Some of these results are doubtful; see the notes after them.", "structure": {"cell": {"a": 9.116, "b": 5.051, "c": 16.802, "beta": 117.09}, "sites": [["Ca", "2a", 0, 0, 0], ["Ca", "4e", 0.3061, 0.0356, 0.2683], ["Cu", "2d", 0.5, 0, 0.5], ["Cu", "4e", 0.2048, 0.5234, 0.3807], ["As", "4e", 0.0375, 0.5129, 0.1591], ["As", "4e", 0.4355, 0.5096, 0.5942], ["O", "4e", 0.0332, 0.6544, 0.6436], ["O", "4e", 0.1038, 0.1515, 0.5962], ["O", "4e", 0.1482, 0.5875, 0.8513], ["O", "4e", 0.188, 0.0473, 0.7655], ["O", "4e", 0.2524, 0.5653, 0.5046], ["O", "4e", 0.4206, 0.1976, 0.9209], ["O", "4e", 0.4374, 0.6168, 0.6878], ["O", "4e", 0.5004, 0.1915, 0.6013]], "relaxed_in": "r²SCAN+U (U = 3 eV on Cu)", "starting_structure": "a measured one from the Crystallography Open Database"}, "values": {"curie_temperature_K": 1.4, "mean_field_temperature_K": 39, "curie_weiss_temperature_K": -35, "model_keeps_the_order": true, "magnon_bandwidth_meV": 15, "mean_spins_with_what_they_induce_μB": {"Cu1": 1.0, "Cu2": 1.0}, "chief_couplings": [{"pair": "Cu1–Cu2", "distance_Å": 3.48, "neighbours": 2, "spins": "opposed", "J_meV": -0.07}, {"pair": "Cu1–Cu2", "distance_Å": 3.65, "neighbours": 2, "spins": "opposed", "J_meV": -6.91}, {"pair": "Cu2–Cu2", "distance_Å": 4.97, "neighbours": 2, "spins": "parallel", "J_meV": 0.05}, {"pair": "Cu2–Cu2", "distance_Å": 5.05, "neighbours": 1, "spins": "parallel", "J_meV": 0.2}, {"pair": "Cu2–Cu2", "distance_Å": 5.05, "neighbours": 2, "spins": "parallel", "J_meV": 0.11}, {"pair": "Cu1–Cu1", "distance_Å": 5.05, "neighbours": 2, "spins": "parallel", "J_meV": -0.15}]}, "ground_state": {"method": "r²SCAN+U", "program": "dft", "energy_above_hull_meV_per_atom": 0, "magnetic_order": "ferrimagnetic", "kind_of_order_is_decided_in_this_method": false}, "notes_on_the_results": {"notes": ["They are fitted to E = −Σ J e·e over pairs of unit vectors, so a positive J favours parallel spins. There are 7 couplings, out to 6.6 Å, which take in those of longer bonds. Of the couplings, 1 is too small to tell from none, and taken as none. The fit misses the energies by 0.00 meV per spin, where those energies span 9.4 meV per spin.", "All of one atom's couplings add up to: Cu1 +13.7, Cu2 +7.50 meV. In such a sum each counts as positive where it favours this order. In the model, parallel spins lie 9.3 meV per spin above this order, with the structure held.", "In the model this order is stable against every small turn, so no spiral, canting or other order lies lower.", "In one direction its order has next to no stiffness, since its layers or chains are hardly coupled or since couplings cancel, and a lone layer or chain of such spins never quite orders. So the Monte Carlo's figure is only an estimate: the temperature at which the order spreads across the finite sample that was simulated, or across one of its layers. Whether and where the real crystal orders would depend on its anisotropy and on quantum fluctuations, which are left out. In a ferrimagnet the Curie–Weiss temperature describes only the susceptibility far above the transition, and says little about the transition itself.", "The magnons are from linear spin-wave theory without anisotropy, and some spins twist almost freely, at least in one direction, so no stiffness is given for the long waves.", "The remaining notes are on the crystal's structure and ground state.", "The magnetic order is undecided, since the lowest states are too close to rank with confidence."]}, "run_times": {"this_property": ["r²SCAN+U single point, 12 runs (spin-polarised): from 25 s (52 atoms, 16 k-points) to 89 s (104 atoms, 9 k-points) on 16 vCPUs (AMD EPYC), summing to 11 min.", "UppASD, classical Heisenberg Monte Carlo temperature scan with the model's ground state and spin waves, 2 runs (6 spins and 20 couplings per cell, supercells of some thousands of spins): 50 s to 4.4 min each on 16 vCPUs (AMD EPYC).", "Together these used 4.3 vCPU-hours."]}}